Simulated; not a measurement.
{"material": "amorphous SiO₂/largely crystalline HfO₂ with an oxide layer of U, at 3.6×10¹⁴ cations/cm²", "family": "thinner and thicker dipole layers between amorphous silica and largely crystalline hafnia", "design": {"dopant": "U", "codopant": null, "share": 50, "cations": 4}, "added_cations_1e14_per_cm2": {"U": 3.63}, "method": "Learned potentials made this structure. NEP89 quenched the two films, and PET-MAD relaxed them, and then, with every mass set to 25 u, melted the middle of the stack at 5000 K, held it at 3200 K for 4.5 ps, cooled it to 1400 K in 9 ps and then to 100 K, and relaxed it. r²SCAN at 500 eV (PAW, Γ point, dipole correction) then relaxed it for up to 12 steps, towards 0.12 eV/Å. Atoms tagged 0 stayed where the potentials put them, and those tagged 2 moved as one body. The undoped stacks' and crystalline oxides' values were calculated beforehand in the DFT code, with the same PAW files. A threshold shift is the vacuum step of a blank, which is the same stack with a layer of HfO₂, less this stack's. The blank's layer has as many cations as this one. What HSE06 adds to the blank is taken from a blank with eight. No cell was tested for whether bonds still join the silica to the hafnia.", "check_against_measurements": "At this dose the method failed its check. With La, Al and Y, mean shifts from the blank were 0.165 V off, where predicting no shift gives 0.166, though the three came out in the measured order. From the stack with no layer, which wasn't the check's zero, they were 0.05 V off. The measured values were interpolated or scaled from other doses, and the other elements and quantities are unchecked at this one. No measured shift was compared for U.", "limits": "There is no silicon channel, gate metal or fixed charge, and the layer was put at the interface by hand. The potentials have no explicit long-range electrostatics. PET-MAD's energies favour large dipoles more than r²SCAN's do, so it probably exaggerates differences between layers. The slab's free faces can set its gap. The melt's height is fixed by an assumed volume for each oxide, which the added thickness mostly repeats.", "note": "This is one small glass. Its step scatters from glass to glass by 0.6 to 1.2 V, depending on the layer, so only the mean of many is a prediction. A state's shares are as the DFT code divides it among the atoms, and another division would give other shares.", "zero_of_the_shifts": "The blank only adds HfO₂ to HfO₂, which should shift nothing, yet its vacuum step lies 0.21 ± 0.05 V from that of the stack with no layer, for an unknown cause. So the zero of these shifts is unsure by about that much, and those from the blank were mostly more negative than the measured ones.", "threshold_shift_of_all_cells_V": {"mean": -0.295, "standard_error": 0.068, "cells": 122, "mean_from_the_stack_with_no_layer": -0.094}, "r2SCAN": {"vacuum_step_hafnia_less_silica_eV": -0.781, "slab_gap_eV": 1.82, "highest_filled_state_shares": {"Si": 0.0, "O": 0.95, "Hf": 0.04, "U": 0.0}, "lowest_empty_state_shares": {"Si": 0.0, "O": 0.09, "Hf": 0.0, "U": 0.91}, "threshold_shift_V": -1.177, "largest_force_left_eV_per_angstrom": 0.097, "dopants": {"U": {"effective_coordination_number": 4.48, "oxygen_bond_angstrom": 2.004, "share_of_its_oxygens_on_Si": 0.0, "share_of_its_oxygens_on_Hf": 0.67}}, "Si_O_Si_bridges": 46, "oxygens_on_one_Si": 3, "O_O_bonds": 0}, "structure_from_the_learned_potentials": {"cell_angstrom": [10.5, 10.5, 29.0], "elements": "Si Si Si O Si O Si O O O O Si Si Si Si O O Si O Si Si O O Si O Si O O Si O O Si O Si O Si Si O Si Si Si O O O O O O O O Si O O O O Si O O O O O O O O O O O O O O O O O O Hf Hf O O O O O O O O O Hf O O O O O O O O Hf O O O Hf O Hf O O Hf O Hf Hf Hf O O O Hf O O Hf Hf O O Hf O O Hf Hf O O O Hf Hf O O Hf Hf O Hf O O O O Hf Hf O O Hf O O O U U O U O O O O O O O U O O O", "tags": "1011110001110111010111011010011010000100011100000101010010010000010101112111121121112221222121112212112211222222221122221121211112112121121212211111111111111111", "positions_angstrom": [[2.898, 6.36, 11.646], [4.583, 10.281, 6.377], [5.57, 7.021, 11.514], [0.705, 0.56, 11.416], [10.03, 8.661, 12.322], [8.374, 3.731, 10.282], [7.96, 3.932, 8.763], [3.571, 0.845, 5.619], [2.392, 4.998, 7.881], [3.049, 3.8, 10.426], [5.813, 6.888, 9.918], [8.417, 6.239, 12.022], [2.43, 1.911, 6.136], [2.272, 0.876, 11.636], [4.625, 3.506, 10.368], [2.99, 0.886, 10.174], [4.439, 0.126, 7.98], [1.894, 3.725, 11.577], [9.932, 1.533, 7.635], [9.357, 3.593, 11.507], [9.6, 0.74, 11.487], [4.407, 6.059, 12.113], [4.771, 2.489, 9.158], [3.645, 8.834, 12.743], [5.795, 3.984, 11.193], [3.667, 1.329, 8.781], [3.026, 6.465, 10.029], [2.744, 3.464, 5.708], [8.448, 7.494, 6.934], [9.29, 7.31, 12.814], [3.104, 10.343, 12.529], [3.612, 7.319, 6.664], [1.955, 5.188, 12.261], [7.721, 10.218, 6.195], [0.664, 5.128, 6.015], [2.115, 6.365, 8.712], [6.062, 6.389, 8.402], [9.163, 2.139, 12.269], [2.249, 4.91, 6.256], [8.604, 1.15, 8.489], [9.87, 1.815, 6.031], [2.294, 2.356, 12.349], [10.42, 8.389, 10.73], [8.736, 6.427, 10.421], [9.361, 3.34, 5.694], [0.924, 1.578, 5.566], [7.606, 2.42, 8.304], [9.434, 7.773, 8.212], [8.337, 8.736, 5.893], [9.912, 7.266, 9.665], [4.711, 6.505, 7.542], [10.334, 3.494, 14.762], [7.852, 10.403, 7.808], [9.017, 9.956, 12.246], [9.651, 4.77, 6.438], [9.295, 4.494, 8.01], [0.63, 6.281, 9.317], [6.132, 10.405, 5.85], [3.072, 6.178, 5.608], [2.05, 1.688, 20.102], [4.128, 8.732, 6.078], [7.008, 7.414, 7.628], [8.808, 6.131, 6.103], [6.715, 4.896, 8.392], [2.352, 7.602, 7.674], [0.575, 8.902, 13.497], [8.712, 0.802, 5.452], [5.022, 8.529, 11.88], [2.51, 1.845, 7.763], [8.992, 0.852, 10.007], [6.893, 6.6, 12.312], [0.393, 3.592, 10.995], [8.73, 1.723, 23.475], [3.686, 7.007, 19.365], [7.731, 8.552, 16.981], [9.525, 2.076, 17.125], [2.097, 5.681, 19.469], [8.699, 3.474, 21.52], [9.331, 9.844, 17.29], [7.339, 9.892, 18.819], [1.045, 8.709, 23.548], [0.895, 3.597, 18.168], [7.978, 6.912, 17.961], [10.044, 5.181, 19.853], [4.854, 5.211, 22.004], [8.733, 8.715, 23.484], [8.697, 10.462, 21.528], [7.368, 1.305, 14.957], [5.974, 3.464, 21.708], [3.484, 1.716, 23.486], [8.702, 6.973, 21.519], [5.214, 1.684, 19.925], [0.729, 6.968, 21.719], [2.226, 3.548, 19.715], [10.162, 0.848, 14.866], [4.609, 2.723, 14.6], [3.485, 8.706, 23.475], [7.443, 6.964, 23.101], [2.7, 4.671, 15.987], [10.11, 5.219, 22.006], [7.493, 4.01, 18.612], [3.895, 8.525, 14.294], [7.438, 3.469, 23.101], [3.45, 6.945, 21.526], [7.283, 5.332, 16.835], [5.467, 0.148, 18.512], [10.11, 8.714, 22.017], [3.444, 10.468, 21.53], [3.445, 3.456, 21.521], [3.483, 5.202, 23.481], [10.11, 1.717, 22.013], [1.043, 1.717, 23.543], [1.04, 5.217, 23.538], [7.441, 10.466, 23.109], [4.735, 7.955, 15.975], [9.617, 1.773, 19.876], [0.722, 3.467, 21.722], [2.194, 10.462, 23.118], [6.294, 8.712, 23.532], [0.723, 10.464, 21.735], [9.415, 3.498, 18.86], [5.605, 3.491, 19.014], [6.289, 5.215, 23.53], [2.496, 7.817, 12.176], [8.73, 5.223, 23.471], [0.441, 6.947, 19.209], [0.26, 7.984, 15.256], [7.586, 4.16, 15.221], [0.758, 0.129, 18.614], [2.193, 6.959, 23.111], [2.516, 10.268, 19.622], [2.016, 8.258, 19.499], [4.853, 1.716, 22.01], [5.47, 4.459, 17.123], [6.291, 1.722, 23.534], [2.171, 1.956, 16.15], [5.695, 1.87, 17.462], [4.861, 8.71, 22.008], [9.211, 10.353, 19.307], [5.969, 10.466, 21.724], [3.766, 7.135, 17.411], [2.194, 3.463, 23.109], [5.975, 6.961, 21.71], [4.593, 8.875, 19.814], [3.585, 3.229, 18.297], [4.056, 2.883, 16.3], [8.71, 2.494, 14.896], [1.418, 9.409, 16.115], [0.533, 0.624, 16.633], [8.922, 4.767, 12.522], [0.699, 6.094, 14.786], [3.527, 0.129, 18.025], [4.808, 5.204, 19.85], [8.863, 8.111, 15.434], [0.565, 6.894, 17.245], [9.405, 4.767, 16.994], [0.807, 4.827, 16.322], [5.798, 9.4, 16.79], [6.392, 6.942, 15.887], [9.949, 8.618, 19.91]]}, "structure_after_r2SCAN": {"cell_angstrom": [10.5, 10.5, 29.0], "elements": "Si Si Si O Si O Si O O O O Si Si Si Si O O Si O Si Si O O Si O Si O O Si O O Si O Si O Si Si O Si Si Si O O O O O O O O Si O O O O Si O O O O O O O O O O O O O O O O O O Hf Hf O O O O O O O O O Hf O O O O O O O O Hf O O O Hf O Hf O O Hf O Hf Hf Hf O O O Hf O O Hf Hf O O Hf O O Hf Hf O O O Hf Hf O O Hf Hf O Hf O O O O Hf Hf O O Hf O O O U U O U O O O O O O O U O O O", "tags": "1011110001110111010111011010011010000100011100000101010010010000010101112111121121112221222121112212112211222222221122221121211112112121121212211111111111111111", "positions_angstrom": [[2.954, 6.4, 11.682], [4.583, 10.281, 6.377], [5.623, 7.049, 11.516], [0.714, 0.604, 11.398], [10.071, 8.724, 12.338], [8.381, 3.77, 10.283], [7.96, 3.932, 8.763], [3.571, 0.845, 5.619], [2.392, 4.998, 7.881], [3.096, 3.85, 10.44], [5.845, 6.886, 9.92], [8.478, 6.302, 12.067], [2.43, 1.911, 6.136], [2.278, 0.911, 11.629], [4.657, 3.473, 10.4], [2.984, 0.901, 10.165], [4.439, 0.126, 7.98], [1.93, 3.78, 11.583], [9.932, 1.533, 7.635], [9.394, 3.64, 11.478], [9.611, 0.79, 11.494], [4.474, 6.06, 12.078], [4.771, 2.489, 9.158], [3.744, 8.913, 12.77], [5.829, 3.851, 11.275], [3.667, 1.329, 8.781], [2.987, 6.527, 10.058], [2.744, 3.464, 5.708], [8.448, 7.494, 6.934], [9.36, 7.367, 12.866], [3.153, 10.394, 12.496], [3.612, 7.319, 6.664], [2.014, 5.225, 12.301], [7.721, 10.218, 6.195], [0.664, 5.128, 6.015], [2.115, 6.365, 8.712], [6.062, 6.389, 8.402], [9.235, 2.207, 12.262], [2.249, 4.91, 6.256], [8.604, 1.15, 8.489], [9.87, 1.815, 6.031], [2.305, 2.394, 12.339], [10.46, 8.411, 10.742], [8.783, 6.46, 10.464], [9.361, 3.34, 5.694], [0.924, 1.578, 5.566], [7.606, 2.42, 8.304], [9.434, 7.773, 8.212], [8.337, 8.736, 5.893], [9.937, 7.292, 9.673], [4.711, 6.505, 7.542], [10.604, 4.173, 14.786], [7.852, 10.403, 7.808], [9.025, 9.993, 12.233], [9.651, 4.77, 6.438], [9.295, 4.494, 8.01], [0.624, 6.284, 9.294], [6.132, 10.405, 5.85], [3.072, 6.178, 5.608], [2.351, 2.454, 20.254], [4.128, 8.732, 6.078], [7.008, 7.414, 7.628], [8.808, 6.131, 6.103], [6.715, 4.896, 8.392], [2.352, 7.602, 7.674], [0.653, 9.104, 13.443], [8.712, 0.802, 5.452], [5.086, 8.56, 11.873], [2.51, 1.845, 7.763], [8.992, 0.88, 10.012], [6.947, 6.649, 12.327], [0.431, 3.695, 10.981], [9.126, 2.495, 23.583], [4.089, 7.775, 19.486], [8.048, 9.272, 17.074], [9.856, 2.797, 17.133], [2.484, 6.444, 19.594], [9.096, 4.246, 21.628], [9.668, 10.541, 17.388], [7.697, 10.612, 18.902], [1.442, 9.481, 23.656], [1.222, 4.325, 18.319], [8.287, 7.645, 18.062], [10.43, 5.946, 19.972], [5.251, 5.983, 22.112], [9.13, 9.487, 23.592], [9.093, 11.234, 21.636], [7.617, 2.079, 15.032], [6.37, 4.236, 21.816], [3.88, 2.488, 23.594], [9.099, 7.745, 21.627], [5.611, 2.425, 20.038], [1.126, 7.739, 21.827], [2.565, 4.316, 19.862], [10.401, 1.472, 14.945], [4.841, 3.372, 14.768], [3.882, 9.478, 23.583], [7.84, 7.736, 23.209], [3.041, 5.413, 16.17], [10.506, 5.991, 22.114], [7.836, 4.749, 18.717], [4.083, 8.79, 14.332], [7.835, 4.241, 23.209], [3.847, 7.717, 21.634], [7.603, 6.054, 16.932], [5.827, 0.873, 18.621], [10.506, 9.486, 22.125], [3.841, 11.24, 21.638], [3.842, 4.227, 21.629], [3.88, 5.974, 23.589], [10.507, 2.489, 22.121], [1.44, 2.489, 23.651], [1.437, 5.989, 23.646], [7.838, 11.238, 23.217], [5.055, 8.674, 16.051], [9.954, 2.523, 19.96], [1.118, 4.239, 21.83], [2.591, 11.234, 23.226], [6.691, 9.484, 23.64], [1.12, 11.236, 21.843], [9.745, 4.283, 19.031], [5.961, 4.246, 19.152], [6.685, 5.987, 23.638], [2.608, 7.834, 12.308], [9.127, 5.995, 23.579], [0.85, 7.71, 19.317], [0.582, 8.607, 15.378], [7.9, 4.903, 15.327], [1.102, 0.884, 18.667], [2.59, 7.73, 23.219], [2.845, 11.06, 19.731], [2.406, 9.029, 19.589], [5.25, 2.488, 22.118], [5.787, 5.192, 17.25], [6.688, 2.494, 23.642], [2.406, 2.817, 16.273], [6.045, 2.612, 17.575], [5.258, 9.482, 22.116], [9.564, 11.091, 19.414], [6.366, 11.238, 21.832], [4.167, 7.888, 17.534], [2.59, 4.235, 23.217], [6.372, 7.733, 21.818], [4.995, 9.642, 19.909], [3.943, 3.96, 18.477], [4.366, 3.588, 16.476], [8.984, 3.212, 14.907], [1.712, 10.153, 16.062], [0.811, 1.346, 16.678], [8.945, 4.792, 12.537], [1.028, 6.682, 14.925], [3.871, 0.941, 18.149], [5.2, 5.983, 19.962], [9.194, 8.75, 15.544], [0.928, 7.558, 17.341], [9.743, 5.468, 17.124], [1.132, 5.438, 16.436], [6.114, 10.15, 16.86], [6.701, 7.666, 15.996], [10.346, 9.382, 20.012]]}, "run_times": ["melt and quench of 2 cells with the learned potential PET-MAD, 64 runs (160 atoms): 1,976 to 4,891 s each on 4 vCPUs (AMD EPYC, Intel Xeon).", "r²SCAN relaxation, 128 runs (160 atoms): 357 to 4,882 s each on 16 vCPUs (AMD EPYC, Intel Xeon).", "HSE06 single point, 4 runs (160 atoms): 571 to 777 s each on 16 vCPUs (AMD EPYC)."]}